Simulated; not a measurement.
{"formula": "Sr6ScGa(BO3)6", "space_group": "R-3", "property": "electronic permittivity and Born charges", "method": {"name": "HSE06 perturbation theory, with the ions held, on the structure from r²SCAN", "program": "dft", "known_error": "In our tests of HSE06 on 19 crystals without moments, the electronic permittivity was typically 2% from the measured one, and at worst 35% too low."}, "notes": ["The indices and the reflectance, at normal incidence, hold well below the gap and above the vibrations, and the polarisability is by Clausius and Mossotti's relation. A single permittivity is a mean over directions, and the single index and the reflectance follow from the mean electronic permittivity. The principal indices are listed lowest first, and the birefringence is their spread.", "Tensors have x along a and y in the plane of a and b, and a Born tensor is that of the atom at its site's listed position, with a row for each direction of the field. An element's sites are numbered in the structure's order.", "The structure's stability wasn't tested in HSE06.", "The remaining notes are on the crystal's structure and ground state.", "The gap in r²SCAN is typically 20 to 30% too narrow, by our tests."], "values": {"electronic_permittivity": 3.0, "refractive_index": 1.73, "principal_refractive_indices": [1.726, 1.726, 1.748], "birefringence": 0.022, "reflectance_below_the_gap": 0.072, "electronic_polarisability_Å3_per_formula_unit": 36.4, "electronic_permittivity_tensor": [[2.98, 0, 0], [0, 2.98, 0], [0, 0, 3.05]], "born_charges_e": [{"site": "Sr", "mean": 2.52, "tensor": [[2.63, 0.21, 0.05], [0.19, 2.58, 0.06], [0.09, -0.03, 2.37]]}, {"site": "Sc", "mean": 3.66, "tensor": [[3.37, -0.27, 0], [0.27, 3.37, 0], [0, 0, 4.25]]}, {"site": "Ga", "mean": 3.32, "tensor": [[3.16, -0.09, 0], [0.09, 3.16, 0], [0, 0, 3.64]]}, {"site": "B", "mean": 2.08, "tensor": [[2.05, -0.82, -0.12], [-0.96, 1.5, -0.36], [-0.3, -0.27, 2.69]]}, {"site": "O1", "mean": -1.89, "tensor": [[-2.07, 0.43, -0.2], [0.59, -1.93, 0.27], [-0.17, 0.22, -1.66]]}, {"site": "O2", "mean": -1.96, "tensor": [[-2.07, 0.02, -0.45], [-0.06, -1.72, -0.04], [-0.53, 0, -2.09]]}, {"site": "O3", "mean": -1.92, "tensor": [[-1.55, 0.11, -0.13], [0.08, -1.58, 0.44], [-0.07, 0.39, -2.62]]}]}, "structure": {"cell": {"a": 12.069, "c": 9.051}, "sites": [["Sr", "18f", 0.0404, 0.4721, 0.3053], ["Sc", "3a", 0, 0, 0], ["Ga", "3b", 0, 0, 0.5], ["B", "18f", 0.0559, 0.1883, 0.2367], ["O", "18f", 0.0091, 0.264, 0.188], ["O", "18f", 0.0292, 0.8766, 0.1428], ["O", "18f", 0.0463, 0.157, 0.3853]], "relaxed_in": "r²SCAN", "starting_structure": "a calculated one from the Materials Cloud three-dimensional crystals database, as copied in the data set Massive Atomic Diversity"}, "ground_state": {"method": "r²SCAN", "program": "dft", "energy_above_hull_meV_per_atom": 0, "magnetic_order": "none"}, "run_times": {"this_property": ["HSE06 single point (32 atoms, 2×2×2 k-mesh): 12 s on 16 vCPUs (AMD EPYC).", "HSE06 DFPT permittivity and Born charges with their ground state (32 atoms, 2×2×2 k-mesh): 4.9 min on 16 vCPUs (AMD EPYC).", "Together these used 82 vCPU-minutes."]}}